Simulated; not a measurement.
{"formula": "ScAuIn2", "space_group": "I4/mmm", "property": "plasma frequency and Fermi velocity", "method": {"name": "r²SCAN", "program": "The DFT code and BoltzTraP2 26.3.1", "known_error": "In our tests on 28 metals, its plasma frequencies missed the measured ones by 13% in the median and were mostly too high, most of all in the magnets Fe and FeSn, at 1.7 and 2.6 times the measured."}, "notes": ["BoltzTraP2 interpolated the bands from 759 irreducible k-points. The sums over the Fermi surface are at 300 K, without spin–orbit coupling. The plasma frequency is Drude's, unscreened. All electrons are taken to have one mean free path λ, which isn't calculated. Correlations that make electrons heavier are left out."], "structure": {"cell": {"a": 4.563, "c": 16.142}, "sites": [["Sc", "4e", 0, 0, 0.1331], ["Au", "4d", 0, 0.5, 0.25], ["In", "4c", 0, 0.5, 0], ["In", "4e", 0, 0, 0.3576]], "relaxed_in": "r²SCAN", "starting_structure": "a calculated one from the Alexandria database"}, "values": {"plasma_frequency_eV": 4.72, "rms_fermi_velocity_1e5_m_per_s": 7.77, "resistivity_times_mean_free_path_1e-16_ohm_m2": 17.8, "lowest_plasma_frequency_eV": 3.47, "highest_plasma_frequency_eV": 5.24, "resistivity_times_mean_free_path_along_best_axis_1e-16_ohm_m2": 14.7, "resistivity_times_mean_free_path_along_worst_axis_1e-16_ohm_m2": 30.4}, "ground_state": {"method": "r²SCAN", "program": "dft", "energy_above_hull_meV_per_atom": 41, "magnetic_order": "none"}, "notes_on_the_results": {"notes": ["The plasma frequency is 5.24 eV in the ab plane and 3.47 along c, with a root mean square of 4.72. On their own k-mesh, these sums have 0.30 states per eV and atom at the Fermi level.", "The resistivity times λ is 14.7 × 10⁻¹⁶ Ω m² in the ab plane and 30.4 along c, with a harmonic mean of 17.8."]}, "run_times": {"this_property": ["r²SCAN single point with band energies, 2 runs (8 atoms, 288 k-points): 13 s (bands at 48 k-points) and 17 s (bands at 117 k-points) on 4 vCPUs (AMD EPYC).", "r²SCAN single point with band energies, 5 runs (8 atoms, 288 k-points): from 8 s to 15 s (both of those: bands at 320 k-points) on 16 vCPUs (AMD EPYC), summing to 60 s.", "BoltzTraP2, band interpolation and Boltzmann transport, 4 runs (8 atoms, 6 bands): from 6 s (117 irreducible k-points) to 13 s (759 irreducible k-points) on 4 vCPUs (Intel Xeon), summing to 35 s.", "Together these used 20 vCPU-minutes."]}}